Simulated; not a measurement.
{"formula": "Sc6FeSn2", "space_group": "P-62m", "property": "plasma frequency and Fermi velocity", "method": {"name": "r²SCAN", "program": "The DFT code and BoltzTraP2 26.3.1", "known_error": "In our tests on 28 metals, its plasma frequencies missed the measured ones by 13% in the median and were mostly too high, most of all in the magnets Fe and FeSn, at 1.7 and 2.6 times the measured."}, "notes": ["BoltzTraP2 interpolated the bands from 228 irreducible k-points. The sums over the Fermi surface are at 300 K, without spin–orbit coupling. The plasma frequency is Drude's, unscreened. All electrons are taken to have one mean free path λ, which isn't calculated. Correlations that make electrons heavier are left out.", "These are the figures of the magnetic order that is given, and can change much with that order.", "The remaining notes are on the crystal's structure and ground state.", "r²SCAN puts the magnetic metals Cr, Fe and Co too low in energy beside many of their compounds, so one that has been made can seem unstable, most of all where that element is among its competing phases.", "r²SCAN can give a metal moments that are too large, or that the real one lacks, and can choose the wrong order."], "structure": {"cell": {"a": 7.663, "c": 3.986}, "sites": [["Sc", "3f", 0.4015, 0, 0], ["Sc", "3g", 0.7638, 0, 0.5], ["Fe", "1a", 0, 0, 0], ["Sn", "2d", "1/3", "2/3", 0.5]], "relaxed_in": "r²SCAN", "starting_structure": "a calculated one from the Alexandria database"}, "values": {"plasma_frequency_eV": 1.73, "rms_fermi_velocity_1e5_m_per_s": 3.19, "resistivity_times_mean_free_path_1e-16_ohm_m2": 56.1, "lowest_plasma_frequency_eV": 0.9, "highest_plasma_frequency_eV": 2.72, "resistivity_times_mean_free_path_along_best_axis_1e-16_ohm_m2": 24.2, "resistivity_times_mean_free_path_along_worst_axis_1e-16_ohm_m2": 163, "spin_polarisation_of_current_percent": -36}, "ground_state": {"method": "r²SCAN", "program": "dft", "energy_above_hull_meV_per_atom": 34, "magnetic_order": "ferrimagnetic"}, "notes_on_the_results": {"notes": ["The plasma frequency is 0.90 eV in the ab plane and 2.72 along c, with a root mean square of 1.73.", "The resistivity times λ is 163 × 10⁻¹⁶ Ω m² in the ab plane and 24.2 along c, with a harmonic mean of 56.1.", "The mean plasma frequency is 0.98 eV for the majority spin and 1.43 eV for the minority spin, which add in squares. In these sums the two spins have 0.14 and 0.12 states per eV and atom, with root-mean-square velocities of 2.44 and 3.90 × 10⁵ m/s. With one relaxation time, the current's spin polarisation is 36%, in favour of the minority spin."]}, "run_times": {"this_property": ["r²SCAN single point with band energies, 5 runs (9 atoms, 637 k-points, spin-polarised): from 29 s (bands at 49 k-points) to 56 s (bands at 320 k-points) on 16 vCPUs (AMD EPYC), summing to 3.3 min.", "BoltzTraP2, band interpolation and Boltzmann transport, 3 runs (9 atoms, 13 bands): from 6 s (49 irreducible k-points) to 7 s (108 irreducible k-points) on 4 vCPUs (AMD EPYC), summing to 19 s.", "Together these used 54 vCPU-minutes."]}}